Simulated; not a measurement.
{"formula": "Sr5Sb3", "space_group": "P6_3/mcm", "property": "Bader charges", "method": {"name": "r²SCAN+rVV10, with Bader's analysis of the density", "program": "our DFT code", "known_error": "In our tests on over 100 crystals, our DFT code's and VASP's mean charges of an element differed by 0.01 e in the median, and by about 0.3 e at most, in perchlorates, where our DFT code's match a calculation with all the electrons."}, "notes": ["Sites are numbered by element in the order of the structure's list, and are given only where an element's atoms differ by 0.05 e or more.", "A Bader charge is not an oxidation state: in a salt it's usually smaller, and in an alloy it also counts how the atoms share the space.", "Our own script averages the atoms' charges, and gives any maximum of the density on a bond between two like atoms of a non-metal or metalloid to those atoms.", "Electrons between the atoms, as in an electride, count as an atom's unless the density has a maximum there.", "The values leave out spin–orbit coupling.", "The remaining notes are on the crystal's structure and ground state.", "r²SCAN+rVV10 can give a metal moments that are too large, or that the real one lacks, and can choose the wrong order."], "caution": "The crystal's structure or ground state is in some doubt; see the notes after the results.", "values": {"mean_charges_e": {"Sr": 1.31, "Sb": -2.08}, "charges_of_unlike_sites_e": {"Sr1": 1.35, "Sr2": 1.29}, "mean_basin_volumes_Å3": {"Sr": 23.2, "Sb": 55.1}, "electrons_outside_the_atoms_per_formula_unit": 0.33}, "structure": {"cell": {"a": 9.525, "c": 7.377}, "sites": [["Sr", "4d", "1/3", "2/3", 0], ["Sr", "6g", 0.2533, 0, 0.25], ["Sb", "6g", 0.6102, 0, 0.25]], "relaxed_in": "r²SCAN+rVV10", "starting_structure": "a calculated one from the Materials Project"}, "ground_state": {"method": "r²SCAN+rVV10", "program": "our DFT code", "energy_above_hull_meV_per_atom": 0, "magnetic_order": "ferromagnetic", "kind_of_order_is_decided_in_this_method": false}, "notes_on_the_results": {"notes": ["The density has maxima away from the nuclei, whose 0.33 electrons per formula unit belong to no atom.", "The basins leave out 3% of the cell, where the density is under 0.001 electrons per bohr³ or belongs to no atom.", "The remaining notes are on the crystal's structure and ground state.", "The magnetic order is undecided, since a rougher run with opposed spins, which are slight within the atomic spheres, ended near or below parallel spins and wasn't followed up.", "The ground state's bands, in r²SCAN+rVV10, touch or overlap only slightly, and that functional can close a real gap."]}, "run_times": {"this_property": ["Our DFT code, r²SCAN+rVV10 single point with Bader charges (16 atoms, 189 k-points, spin-polarised): 68 s on 16 vCPUs (AMD EPYC)."]}}